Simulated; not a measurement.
{"formula": "Al2W3O12", "space_group": "Pbcn", "property": "relaxed structure and ground state", "method": {"name": "vdW-DF3-opt2", "program": "VASP 6.6.1", "in_general": "The crystal is relaxed with density functional theory in VASP, a plane-wave PAW code, using vdW-DF3-opt2, a nonlocal van der Waals functional, with spin. DFT starts from a learned potential's guess (PET-MAD or PET-OMat) where that lies near the starting structure, and from the starting structure too where the guess goes far. A few collinear magnetic orders are tried wherever a moment survives, and the relaxation keeps the starting symmetry unless such an order lowers it. All this is at 0 K, for perfectly ordered crystals, without zero-point energy, spin–orbit coupling or a Hubbard U. VASP gives the energies, forces and stresses, and our own optimiser moves the atoms and the cell, with the stress corrected for the finite cutoff."}, "structure": {"cell": {"a": 12.604, "b": 9.107, "c": 9.186}, "sites": [["Al", "8d", 0.1202, 0.2503, 0.0355], ["W", "4c", 0, 0.5234, 0.25], ["W", "8d", 0.1449, 0.1011, 0.3789], ["O", "8d", 0.0197, 0.1797, 0.4232], ["O", "8d", 0.0625, 0.3661, 0.8847], ["O", "8d", 0.0981, 0.4087, 0.1681], ["O", "8d", 0.1397, 0.0928, 0.9052], ["O", "8d", 0.1729, 0.1349, 0.1913], ["O", "8d", 0.2438, 0.1802, 0.493]], "relaxed_in": "vdW-DF3-opt2", "starting_structure": "a calculated one from the Materials Project", "before_relaxation": {"space_group": "Pbcn", "cell": {"a": 12.608, "b": 9.087, "c": 9.165}, "sites": [["Al", "8d", 0.1197, 0.2502, 0.035], ["W", "4c", 0, 0.524, 0.25], ["W", "8d", 0.1449, 0.1025, 0.3806], ["O", "8d", 0.02, 0.1808, 0.4262], ["O", "8d", 0.0644, 0.365, 0.8827], ["O", "8d", 0.0966, 0.4091, 0.1653], ["O", "8d", 0.14, 0.0914, 0.9075], ["O", "8d", 0.1708, 0.1366, 0.1924], ["O", "8d", 0.2445, 0.1818, 0.4933]]}}, "values": {"volume_Å3_per_atom": 15.51, "density_g_per_cm3": 5.02, "formation_energy_eV_per_atom": -2.548, "band_gap_eV": 4.47, "least_direct_gap_eV": 4.53, "magnetic_order": "none"}, "notes_on_the_results": {"notes": ["Relaxed Al₂W₃O₁₂: space group Pbcn, 68 atoms in the primitive cell, 15.51 Å³ per atom, 5.02 g/cm³", "Neighbours: Al has 6 O at 1.87 to 1.91 Å [AlO₆ octahedron]. W1 and W2 have 4 O at 1.78 to 1.79 Å [WO₄ tetrahedron]. O1, O2, O3, O4, O5 and O6 have 1 W at 1.78 to 1.79 Å and 1 Al at 1.87 to 1.91 Å (W–O–Al 139 to 176°). The shortest Al–W distance is 3.45 Å.", "Formation energy: −2.548 eV per atom, from fcc Al (space group Fm-3m), bcc W (space group Im-3m) and O₂ molecules.", "Magnetism: no moments survive from a start with parallel spins.", "Band gap (vdW-DF3-opt2): 4.47 eV, indirect, from Γ to a point near k = (0, 0.42, 0). At their nearest, the two edges' k-points lie 0.29 Å⁻¹ apart. The least direct gap is 4.53 eV, at a point near k = (0, 0.17, 0). Here k is in the reciprocal axes of the conventional cell."]}, "run_times": {"this_calculation": ["The learned potential PET-MAD, first guess at the structure, which DFT may not use (68 atoms): 32 s on 4 vCPUs (AMD EPYC).", "VASP, vdW-DF3-opt2 single point, 2 runs (68 atoms): 42 min (4 k-points, spin-polarised, light settings) and 56 min (24 k-points) on 32 vCPUs (AMD EPYC).", "The learned potential PET-OMat, finite-difference Hessian to precondition DFT's relaxation (68 atoms): 24 s on 4 vCPUs (AMD EPYC).", "VASP, vdW-DF3-opt2 relaxation (68 atoms, 4 k-points, 5 steps): 36 min on 32 vCPUs (AMD EPYC).", "VASP, vdW-DF3-opt2 single point with band energies (68 atoms, 8 k-points, bands at 70 k-points): 59 min on 32 vCPUs (AMD EPYC).", "Together these used 103 vCPU-hours."]}}